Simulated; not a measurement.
{"formula": "BaCa2V2O8", "space_group": "R-3", "property": "Seebeck coefficient against doping and temperature", "of": {"carriers": "electrons"}, "method": {"name": "Boltzmann equation at a constant relaxation time, on r²SCAN's bands with spin–orbit coupling", "program": "The DFT code and BoltzTraP2 26.3.1", "known_error": "In our only tests with gaps over 1 eV in r²SCAN, on three oxides and TiCoSb, whose gaps reach 2.2 eV, it fell short of all 14 measured coefficients, typically by a third."}, "notes": ["BoltzTraP2 interpolated the bands from 154 k-points that symmetry leaves distinct, and misses further points near the edges by about 2 meV.", "Each mass is that of one parabolic band with as many electrons and the same conductivity or Seebeck coefficient.", "The values without an axis are for grains of all orientations side by side.", "While one sign of carrier conducts, the coefficient depends on how the relaxation time changes with energy, and not on its length. The second set of values has scattering in proportion to the density of states, which in doped crystals missed measurements by more, nearly always falling short, and sometimes had the wrong sign.", "Doping only moves the Fermi level in the static crystal's bands, which is crude at 10²¹ per cm³. Phonon drag and polarons are left out, and whether the crystal can be so doped or so heated isn't calculated.", "The remaining notes are on the crystal's structure and ground state.", "In our tests on thirteen oxides of pentavalent V, the gap in r²SCAN was from 13% narrower than the measured one to 30% wider, and more often wider."], "caution": "Some of these results are doubtful; see the notes after them.", "structure": {"cell": {"a": 5.562, "c": 19.838}, "sites": [["Ba", "3a", 0, 0, 0], ["Ca", "6c", 0, 0, 0.199], ["V", "6c", 0, 0, 0.4115], ["O", "6c", 0, 0, 0.3264], ["O", "18f", 0.0096, 0.4191, 0.2269]], "relaxed_in": "r²SCAN", "starting_structure": "a calculated one from the Open Quantum Materials Database"}, "values": {"net_doping_per_cm3": [1e+18, 1e+19, 1e+20, 1e+21], "seebeck_coefficient_microvolt_per_K": {"300 K": [-776, -578, -380, -182], "600 K": [-831, -632, -434, -235], "900 K": [-864, -665, -467, -268]}, "seebeck_coefficient_with_scattering_by_density_of_states_microvolt_per_K": {"300 K": [-739, -541, -343, -152], "600 K": [-808, -610, -412, -214], "900 K": [-846, -647, -449, -250]}, "seebeck_coefficient_by_axis_microvolt_per_K": {"a": {"300 K": [-781, -582, -384, -186], "600 K": [-833, -634, -436, -237], "900 K": [-865, -667, -468, -270]}, "c": {"300 K": [-768, -569, -371, -172], "600 K": [-827, -628, -430, -232], "900 K": [-861, -662, -464, -266]}}, "conductivity_over_relaxation_time_1e18_per_ohm_m_s": {"300 K": [0.0036, 0.036, 0.36, 3.2], "600 K": [0.002, 0.02, 0.2, 1.9], "900 K": [0.0014, 0.013, 0.13, 1.3]}, "conductivity_over_relaxation_time_by_axis_1e18_per_ohm_m_s": {"a": {"300 K": [0.0036, 0.036, 0.36, 3.2], "600 K": [0.0021, 0.021, 0.21, 1.9], "900 K": [0.0014, 0.014, 0.14, 1.3]}, "c": {"300 K": [0.0037, 0.037, 0.36, 3.2], "600 K": [0.002, 0.02, 0.2, 1.8], "900 K": [0.0013, 0.013, 0.13, 1.2]}}, "fermi_level_above_the_conduction_band_bottom_eV": {"300 K": [-0.19, -0.12, -0.06, 0.0], "600 K": [-0.42, -0.3, -0.18, -0.06], "900 K": [-0.68, -0.5, -0.32, -0.14]}, "conductivity_mass_in_electron_masses": {"300 K": [7.8, 7.8, 7.9, 8.7], "600 K": [14, 14, 14, 15], "900 K": [21, 21, 21, 22]}, "seebeck_mass_in_electron_masses": {"300 K": [8.9, 8.9, 8.9, 8.2], "600 K": [6.8, 6.8, 6.8, 6.5], "900 K": [5.9, 5.9, 5.8, 5.7]}, "highest_power_factor_over_relaxation_time_1e10_W_per_m_K2_s": {"300 K": 11, "600 K": 10, "900 K": 9.2}, "doping_at_that_power_factor_per_cm3": {"300 K": 9e+20, "600 K": 1e+21, "900 K": 1e+21}, "seebeck_coefficient_at_that_power_factor_microvolt_per_K": {"300 K": -188, "600 K": -235, "900 K": -268}, "gap_of_these_bands_eV": 4.14}, "ground_state": {"method": "r²SCAN", "program": "dft", "energy_above_hull_meV_per_atom": 0, "magnetic_order": "none"}, "notes_on_the_results": {"notes": ["The electrons are so heavy that they may hop rather than move in bands, which the calculation assumes.", "The bands have a gap of 4.14 eV, against a gap of 4.15 eV without spin–orbit coupling.", "Within 0.3 eV of their bottom, the conduction bands have minima at the zone-boundary point k = (0.5, 0, 0.5) (3 valleys), at a point near k = (0.14, 0.45, 0.4) (6 valleys, 0.12 eV higher) and at Γ (one valley, shared by 2 bands, 0.21 eV higher). Here k is in the reciprocal axes of the conventional cell. Valleys with a barrier of under 15 meV between them count as one.", "The highest power factor is sought among the dopings of 10¹⁷ to 10²¹ per cm³ that give the coefficient the carriers' own sign, and leave the Fermi level within 0.5 eV of the gap. At 600 and 900 K it is still rising at one of those limits."]}, "run_times": {"this_property": ["r²SCAN+SOC single point with band energies, 3 runs (13 atoms, 4×4×4 k-mesh): from 5 s (bands at 14 k-points) to 57 s (bands at 137 k-points) on 16 vCPUs, summing to 86 s.", "BoltzTraP2, band interpolation and Boltzmann transport (13 atoms, 15 bands, 154 irreducible k-points): 6 s on 4 vCPUs (AMD EPYC).", "BoltzTraP2, band interpolation and search for valleys (13 atoms, 15 bands, 154 irreducible k-points): 4 s on 4 vCPUs (AMD EPYC).", "Together these used 24 vCPU-minutes."]}}